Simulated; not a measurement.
{"formula": "Pd6Sn2S", "space_group": "P-62m", "property": "relaxed structure and formation energy", "method": {"name": "r²SCAN", "program": "dft", "known_error": "On alloys and other crystals with few anions or none in our tests, it missed measured formation enthalpies by 0.05 eV per atom and volumes by 1.5% on average. Its competing phases and elements may have used any of our builds. Put on one zero, their energies agreed within 0.13 meV per atom in nine of ten, but about one magnetic run in fifty ended in another state."}, "notes": ["A learned potential took the relaxation's first steps, and DFT finished it. No distortion of lower symmetry was looked for, except any that an order of spins or orbitals brings, so the crystal may be unstable against one.", "The values with spin–orbit coupling rest on a further run, with no atom moved. All the others leave it out.", "The hull is built from a list of measured and predicted phases of these elements, in the same method. Most of those were relaxed by a learned potential and then loosely by DFT, which in a few left the potential's cell as it was.", "In our tests the cohesive energies of 22 transition metals missed by 0.4 eV per atom on average, and a compound carries its elements' errors in proportion.", "The states at the Fermi level are averaged over about 0.1 eV.", "A label such as Pd1 counts that element's sites, in the structure's order.", "Our list of phases has no other structure of this formula, so none was compared."], "values": {"formation_energy_eV_per_atom": -0.406, "energy_above_hull_meV_per_atom": 96, "cohesive_energy_eV_per_atom": 4.19, "band_gap_eV": 0.0, "states_at_fermi_level_per_eV_per_atom": 0.3, "unenhanced_sommerfeld_coefficient_mJ_per_K2_per_mol_of_atoms": 0.7, "density_g_per_cm3": 10.3, "volume_Å3_per_atom": 16.26, "magnetic_order": "none", "formation_energy_with_spin_orbit_eV_per_atom": -0.4, "band_gap_with_spin_orbit_eV": 0.0, "states_at_fermi_level_with_spin_orbit_per_eV_per_atom": 0.3, "dimensions_of_bonding": 3, "is_polar": false, "nearest_neighbours_Å": {"Pd–S": 2.52, "Pd–Sn": 2.67}, "neighbours": {"Pd1": "2 S at 2.52 Å, 2 Sn at 2.67 Å and 10 Pd at 2.95 to 3.34 Å", "Pd2": "1 S at 2.77 Å, 4 Sn at 2.77 Å and 8 Pd (4 at 2.95, 2 at 2.99 and 2 at 3.26 Å)", "Sn": "9 Pd (3 at 2.67 and 6 at 2.77 Å) and 2 Sn at 3.26 Å", "S": "9 Pd (6 at 2.52 and 3 at 2.77 Å)"}, "lowest_mixture_of_other_formulas": [{"formula": "Pd3Sn", "space_group": "Pm-3m", "share_of_atoms": 0.444, "formation_energy_eV_per_atom": -0.5, "structure_is_from": "the Materials Project"}, {"formula": "Pd2Sn", "space_group": "Pnma", "share_of_atoms": 0.333, "formation_energy_eV_per_atom": -0.528, "structure_is_from": "the Materials Project"}, {"formula": "PdS", "space_group": "P4_2/m", "share_of_atoms": 0.222, "formation_energy_eV_per_atom": -0.467, "structure_is_from": "the Materials Project"}], "energy_above_that_mixture_meV_per_atom": 96}, "structure": {"cell": {"a": 7.203, "c": 3.256}, "sites": [["Pd", "3f", 0.2676, 0, 0], ["Pd", "3g", 0.6159, 0, 0.5], ["Sn", "2c", "1/3", "2/3", 0], ["S", "1b", 0, 0, 0.5]], "relaxed_in": "r²SCAN", "before_relaxation": {"source": "a calculated one from the Alexandria database", "space_group": "P-62m", "cell": {"a": 7.29, "c": 3.248}, "sites": [["Pd", "3f", 0.2693, 0, 0], ["Pd", "3g", 0.6197, 0, 0.5], ["Sn", "2c", "1/3", "2/3", 0], ["S", "1b", 0, 0, 0.5]]}}, "notes_on_the_results": {"notes": ["The formation energy is relative to fcc Pd (ferromagnetic in r²SCAN, unlike the real metal; the moments lower that metal by about 10 meV per Pd atom), grey Sn and orthorhombic S₈.", "No lower state came from starting with parallel spins.", "Its electrons could fill whole bands, but these overlap the next by at least 1.57 eV."]}, "run_times": {"relaxation_and_ground_state": ["The learned potential PET-MAD, first guess at the structure, which DFT may not use (9 atoms): 10 s on 4 vCPUs (AMD EPYC).", "r²SCAN single point, 5 runs (9 atoms): from 12 s (275 k-points, light settings) to 28 s (735 k-points) on 4 vCPUs (Intel Xeon), summing to 91 s.", "r²SCAN relaxation (9 atoms, 324 k-points, 5 steps): 30 s on 4 vCPUs (Intel Xeon).", "r²SCAN single point with band energies (9 atoms, 432 k-points, bands at 144 k-points): 20 s on 16 vCPUs (Intel Xeon).", "r²SCAN single point with density of states (9 atoms, 144 k-points, 1,152-point k-mesh for the density of states): 29 s on 4 vCPUs (Intel Xeon).", "r²SCAN+SOC single point with density of states (9 atoms, 144 k-points, 1,152-point k-mesh for the density of states): 15 s on 16 vCPUs (AMD EPYC).", "Together these used 20 vCPU-minutes."]}}